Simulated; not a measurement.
{"formula": "Nb6C5", "space_group": "C2/m", "property": "dilute substitutional solute", "of": {"solute": "Al"}, "method": {"name": "r²SCAN supercell, relaxed in a fixed cell and corrected for its strain", "program": "dft", "known_error": "In pure non-magnetic metals, plain r²SCAN missed 22 measured heats of solution by 0.13 eV on average and up to 0.5, 32 changes of volume by 0.6 Å³ and up to 3.8, with transition metals' the worst, and 18 bindings with a vacancy by 0.07 eV and up to 0.2, and all three heats at saturation were 0.3 to 0.7 eV too high; no compound was checked."}, "notes": ["One atom of Al took the place of one of Nb or C in a supercell of 66 atoms that repeats every 9.5 Å, and the atoms were relaxed in the fixed cell. Each of five unlike sites was calculated.", "An element's sites are numbered in the order in which the structure lists them."], "structure": {"cell": {"a": 5.491, "b": 9.49, "c": 5.48, "beta": 109.68}, "sites": [["Nb", "4i", 0.2356, 0, 0.7645], ["Nb", "8j", 0.2405, 0.1766, 0.2465], ["C", "2a", 0, 0, 0], ["C", "4g", 0, 0.3331, 0], ["C", "4h", 0, 0.1647, 0.5]], "relaxed_in": "r²SCAN", "starting_structure": "a measured one from the Crystallography Open Database"}, "values": {"replaces": "Nb", "site": ["Nb", "4i", 0.2356, 0, 0.7645], "heat_of_solution_from_its_element_eV": 0.82, "chemical_potential_of_the_replaced_atom_for_that_heat_from_its_element_eV": -1.28, "heat_of_solution_at_saturation_eV": 1.2, "change_of_volume_Å3_per_solute_atom": -2.6}, "ground_state": {"method": "r²SCAN", "program": "dft", "energy_above_hull_meV_per_atom": 0, "magnetic_order": "none"}, "notes_on_the_results": {"notes": ["Its heat of solution on Nb1 is 0.82 eV, counted from fcc Al (space group Fm-3m). That is for the growth of the host that favours the solute most, with a chemical potential, counted from the element at 0 K, of −1.28 eV for Nb, in equilibrium with elemental C. The heat would be 0.85 eV on Nb2, 3.53 eV on C1, 3.58 eV on C2 and 3.87 eV on C3, in the growth that favours each. So those differences needn't be site preferences. The Al prefers the site of Nb1 to that of C1 by 3.90 eV where the host is grown poorest in Nb, and the site of Nb1 to that of C1 by 1.72 eV where it is poorest in C. At saturation the heat on Nb1 is 1.20 eV, with chemical potentials, counted from the elements at 0 K, of −0.39 eV for Al and −1.28 eV for Nb, in equilibrium with elemental C and solid Al₄C₃ from the Materials Project. The higher the heat at saturation, the less dissolves.", "With the Al on Nb1, relaxing moves the nearest atoms: 5 C by 0.04 Å inwards on average. The Al stays on the site, and as nearest neighbours has 5 C at 2.09 to 2.19 Å. By the cell's stress and the host's bulk modulus, each atom of Al would shrink the crystal by 2.6 Å³, or 21% of a mean atom's volume. This state has no moments, and no run started with one on the solute.", "On Nb2 the Al would change the volume by −2.0 Å³, and has 5 C at 2.11 to 2.24 Å. On C1 it would change the volume by +10.7 Å³, and has 6 Nb at 2.38 to 2.44 Å. On C2 it would change the volume by +11.4 Å³, and has 6 Nb at 2.40 to 2.44 Å. On C3 it would change the volume by +12.1 Å³, and has 6 Nb at 2.41 Å.", "No site between the atoms was calculated. Each cell was relaxed again after the Al had been pushed 0.3 Å off its place, so that no symmetry could hold it. That gained no more than 0.02 eV. A lower form may still have been missed. Zero-point motion and the entropy of vibrations are left out."]}, "run_times": {"this_property": ["Choice of a supercell: 2 s on 16 vCPUs (AMD EPYC).", "r²SCAN single point, 13 runs: from 12 s (11 atoms, 1,080 k-points) to 3.6 min (66 atoms, 180 k-points) on 16 vCPUs (AMD EPYC), summing to 17 min.", "r²SCAN relaxation in a fixed cell, 15 runs (66 atoms, 3×3×3 k-mesh): from 22 s (4 steps) to 75 s (6 steps) on 16 vCPUs (AMD EPYC), summing to 13 min.", "Together these used 8.1 vCPU-hours.", "Its runs, timed or not, include those on the perfect crystal, but not any shared ones behind its elements' energies and its competing phases."]}}